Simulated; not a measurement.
{"formula": "Tl2PbMo2O8", "space_group": "R-3m", "property": "point defect", "of": {"defect": "O vacancy", "site_is_one_of": [["O", "6c", 0, 0, 0.314], ["O", "18h", 0.1612, 0.8388, 0.5794]]}, "method": {"name": "r²SCAN supercell at one k-point, searched from several starting structures in PBEsol, corrected for its size, and set against HSE06's band edges", "program": "VASP 6.6.1, with our DFT code for the band edges and the permittivity, and pydefect 0.10.1 for the correction", "known_error": "Seven anion vacancies' levels were 0.6 eV from measured ones on average; formation energies were 0.5 eV off for Schottky and Frenkel pairs, nearly all in halides, and a like calculation of neutral oxygen vacancies was 0.8 eV off."}, "notes": ["The band edges are HSE06's, by our DFT code, 4.3 eV apart. Aligned by the mean electrostatic potential, HSE06's valence-band top lies 0.39 eV below r²SCAN's, and its conduction-band bottom 0.35 eV above r²SCAN's, whose gap is 3.59 eV with the supercell's settings. These values leave out spin–orbit coupling, which narrows the ground state's gap by 0.41 eV. Unless it is said below, a deep level stays put while those edges move, so its depth changes by that edge's shift.", "The remaining notes are on the crystal's structure and ground state.", "In a wide-gap oxide of Ti, V, Nb, Ta, Mo or W, the gap in r²SCAN is typically 0 to 15% below the measured edge of absorption, by our tests.", "With spin–orbit coupling a gap in r²SCAN is usually too narrow, so it needn't be nearer the real one than the gap without."], "caution": "Some of these results are doubtful; see the notes after them.", "structure": {"cell": {"a": 6.05, "c": 21.601}, "sites": [["Tl", "6c", 0, 0, 0.1922], ["Pb", "3a", 0, 0, 0], ["Mo", "6c", 0, 0, 0.3948], ["O", "6c", 0, 0, 0.314], ["O", "18h", 0.1612, 0.8388, 0.5794]], "relaxed_in": "r²SCAN", "starting_structure": "a calculated one from the Materials Cloud three-dimensional crystals database, as copied in the data set Massive Atomic Diversity"}, "values": {"stable_charges": null, "transition_levels": null, "formation_energy_with_fermi_level_at_valence_band_top_eV": null, "formation_energy_with_fermi_level_in_mid_gap_eV": null}, "ground_state": {"method": "r²SCAN", "program": "our DFT code", "energy_above_hull_meV_per_atom": 25, "magnetic_order": "none"}, "notes_on_the_results": {"notes": ["The perfect crystal gains by a distortion that a defect or a carrier set off in another calculation, so it is probably unstable at 0 K, and these numbers are for the undistorted form.", "Charges from +2 to 0 were calculated, in a supercell of 52 atoms whose images lie 10.0 Å apart. There, at one mean-value k-point, away from Γ, VASP relaxed three defect structures with PBEsol, and then, with r²SCAN, the best at each charge that the defect held. A relaxation stops, often at its first step in the second functional, once it is predicted to gain under 4 meV more in the first or 8 meV in the second, and that gain is counted. One that runs out of steps may have up to 50 meV left. The size correction (after Kumagai and Oba) uses a static permittivity taken as 22 to 53 by axis. In our DFT code's perturbation theory with r²SCAN a polar vibration is imaginary, at 52i cm⁻¹, so the crystal has no static permittivity of its own, and that vibration is taken as real and very soft.", "The defect's levels aren't settled, since at a charge of +2 and 0 the whole cell rearranged.", "These further numbers aren't settled. States at a charge of +2 and 0 aren't counted, since the whole cell rearranged. If they are counted, then by r²SCAN's own states, at +2 and 0, (+2/0) lies 1.58 eV below the conduction-band bottom. The formation energy in mid-gap is then −0.37 eV, under the conditions of growth that favour the defect most."]}, "run_times": {"this_property": ["Our DFT code, r²SCAN single point, 2 runs (13 atoms): 8 s (50 k-points) and 12 s (196 k-points) on 4 vCPUs (AMD EPYC).", "Our DFT code, HSE06 single point with band energies (13 atoms, 25 k-points, bands at 4 k-points): 38 s on 16 vCPUs (AMD EPYC).", "Our DFT code, r²SCAN single point with band energies (13 atoms, 108 k-points, bands at 4 k-points): 11 s on 4 vCPUs (AMD EPYC).", "Our DFT code, r²SCAN DFPT Γ-point phonons, permittivity and Born charges with their ground state (13 atoms, 50 k-points, further k-points of its own for the field's response): 22 s on 16 vCPUs (AMD EPYC).", "pydefect, finite-size charge corrections, 2 runs: 2 s each on 4 vCPUs (AMD EPYC).", "Its runs, timed or not, include those on the perfect crystal, and any on an element, but not those behind its hull of competing phases."]}}